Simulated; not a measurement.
{"formula": "RbPuS4", "space_group": "P4/nbm", "property": "effective masses", "method": {"name": "r²SCAN without spin–orbit coupling or phonons, as the bare bands' conductivity masses, averaged over each edge's carriers at 300 K", "program": "The DFT code and BoltzTraP2 26.3.1"}, "notes": ["A carrier's mass is the harmonic mean over directions.", "The distance to the next band is the least at one k-point, among the states within 0.1 eV of the edge.", "The masses are averaged over magnetic domains.", "A density-of-states mass is that of one band with both spins which would hold as many carriers.", "The moments are held in their order, which a real crystal may have lost at 300 K. Another order, even of nearly the same energy, can halve or double a heavy mass.", "Values are capped at 50 mₑ. A heavier mass is only rough, and the interpolation's noise can make it far too light.", "In reality an actinide's 5f bands are much changed by spin–orbit coupling and by correlation, which are left out, so the figures for any edge that is made of them are only a rough guide.", "Coordinates of k are in the reciprocal axes of the conventional cell.", "The remaining notes are on the crystal's structure and ground state.", "A partly filled 5f shell has several states in r²SCAN, and a calculation can end in one that is up to 0.1 eV per atom above the lowest, with another gap and another ranking of the magnetic orders.", "r²SCAN puts the filled 5f levels of plutonium too high and the empty ones too low, so the real gap may be much wider than r²SCAN's.", "The ground state's two gaps alone don't show whether spin–orbit coupling has inverted the bands.", "With spin–orbit coupling a gap in r²SCAN is usually too narrow, unless the bands are inverted, so it needn't be nearer the real one than the gap without.", "r²SCAN can choose the wrong magnetic order, or give one to a crystal that really has none."], "caution": "Some of these results are doubtful; see the notes after them.", "structure": {"origin_choice": 2, "cell": {"a": 6.031, "c": 8.307}, "sites": [["Rb", "2a", 0.25, 0.25, 0], ["Pu", "2b", 0.25, 0.25, 0.5], ["S", "8m", 0.1266, 0.8734, 0.3007]], "relaxed_in": "r²SCAN", "starting_structure": "a calculated one from the Alexandria database"}, "values": {"electron_mass_mₑ": 4.2, "electron_masses_by_direction_mₑ": {"in the ab plane": 2.9, "along c": "over 50"}, "electron_density_of_states_mass_mₑ": 4.2, "effective_density_of_conduction_states_at_300_K_per_cm3": 2.1e+20, "conduction_bottom_at": "near k = (0.37, 0, 0.5)", "distance_to_the_next_conduction_band_of_its_spin_eV": 0.05, "distance_to_the_conduction_bottom_of_the_other_spin_eV": 0.9, "hole_mass_mₑ": 4.8, "hole_masses_by_direction_mₑ": {"in the ab plane": 3.2, "along c": "over 50"}, "hole_density_of_states_mass_mₑ": 7.6, "effective_density_of_valence_states_at_300_K_per_cm3": 5.3e+20, "valence_top_at": "near k = (0.19, 0, 0.5)", "distance_to_the_next_valence_band_of_its_spin_eV": 0.0, "distance_to_the_valence_top_of_the_other_spin_eV": 0.69}, "ground_state": {"method": "r²SCAN", "program": "dft", "energy_above_hull_meV_per_atom": 54, "magnetic_order": "ferromagnetic", "kind_of_order_is_decided_in_this_method": false}, "notes_on_the_results": {"notes": ["Spin–orbit coupling, which is left out, takes much of r²SCAN's gap, so the real masses may be far from these, and even several times lighter.", "Electrons, whose edge lies at a point near k = (0.37, 0, 0.5): 2.85 mₑ in the ab plane and 130 along c, with a harmonic mean of 4.24. Their density-of-states mass, that of one band with both spins which would hold as many carriers as all their valleys do, is 4.17 mₑ. At the edge's own wavevector, the next band of its spin lies 0.16 eV higher. Among the states within 0.1 eV of the edge, that vertical distance falls to about 0.05 eV. The other spin's edge lies about 0.90 eV higher.", "Holes, whose edge lies at a point near k = (0.19, 0, 0.5): 3.25 mₑ in the ab plane and 91 along c, with a harmonic mean of 4.79. Their density-of-states mass, that of one band with both spins which would hold as many carriers as all their valleys do, is 7.64 mₑ. At the edge's own wavevector, the next band of its spin lies 0.16 eV lower. Among the states within 0.1 eV of the edge, that vertical distance falls to zero. The other spin's edge lies about 0.69 eV lower.", "HSE06 puts the conduction bottom at R, so the electrons' masses may differ from these.", "HSE06 puts the valence top near k = (0.44, 0.41, 0.04), so the holes' masses may differ from these.", "The gap of these bands, 0.41 eV, is well under HSE06's, 2.09, so their edges may be other states than the real ones, or have other shapes.", "The remaining notes are on the crystal's structure and ground state.", "The ground state's moments on plutonium are the spins alone, without the orbital moments that spin–orbit coupling brings. The real moments on plutonium, and their order, may be quite different, or they may vanish.", "A distortion to a lower symmetry shifts atoms by up to 0.01 Å, which is averaged out in the structure that is given."], "on_the_method": {"known_error": "We have no test on magnets or on bands as narrow as its electrons' and holes', whose masses depend strongly on the functional, and whose real carriers often hop as small polarons."}}, "run_times": {"this_property": ["r²SCAN single point with band energies, 6 runs (12 atoms, 120 k-points, spin-polarised): from 73 s (bands at 108 k-points) to 1.8 min (bands at 258 k-points) on 16 vCPUs (Intel Xeon), summing to 9.5 min.", "BoltzTraP2, band interpolation and Boltzmann transport (12 atoms, 8 bands, 688 irreducible k-points): 28 s on 4 vCPUs (AMD EPYC).", "Together these used 2.6 vCPU-hours."]}}